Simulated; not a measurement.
{"formula": "C10H12N2O", "space_group": "P-1", "property": "electric field gradients and quadrupole couplings", "method": {"name": "r²SCAN+rVV10", "program": "dft", "known_error": "In our tests on 74 crystals, 83 quadrupole couplings of various elements lay typically 10% from the measured ones, and within 25% four times in five, though small ones can be far off."}, "notes": ["The gradients are for atoms at rest. Vzz is the tensor's principal value of largest size. A coupling is the size of eQVzz/h, for the isotope's tabulated quadrupole moment Q (Stone, IAEA, INDC(NDS)-0833, 2021). A site's number counts its element's sites in the structure's order.", "Our tests had no ²H, and no ¹⁴N in a molecule. Where water or a CH₃, NH₃ or NH₄ group turns, a measured coupling is an average, and can be far smaller.", "The remaining notes are on the crystal's structure and ground state.", "In a crystal of molecules, the gap in r²SCAN+rVV10 was typically 35 to 45% narrower than by G₀W₀ in our tests."], "structure": {"cell": {"a": 5.235, "b": 8.08, "c": 10.916, "alpha": 106.7, "beta": 95.05, "gamma": 89.82}, "sites": [["C", "2i", 0.0504, 0.1249, 0.2097], ["C", "2i", 0.0628, 0.198, 0.3424], ["C", "2i", 0.1201, 0.8481, 0.5875], ["C", "2i", 0.1407, 0.9955, 0.8527], ["C", "2i", 0.2257, 0.5406, 0.8644], ["C", "2i", 0.3141, 0.967, 0.6504], ["C", "2i", 0.3256, 0.0434, 0.7834], ["C", "2i", 0.368, 0.4401, 0.6421], ["C", "2i", 0.4228, 0.5598, 0.7772], ["C", "2i", 0.4705, 0.8311, 0.1548], ["H", "2i", 0.1112, 0.7915, 0.4842], ["H", "2i", 0.192, 0.1627, 0.1555], ["H", "2i", 0.1317, 0.6178, 0.0516], ["H", "2i", 0.1517, 0.0536, 0.9555], ["H", "2i", 0.2148, 0.2908, 0.3903], ["H", "2i", 0.1949, 0.478, 0.5946], ["H", "2i", 0.3281, 0.8057, 0.2152], ["H", "2i", 0.338, 0.3069, 0.6428], ["H", "2i", 0.388, 0.4628, 0.18], ["H", "2i", 0.4602, 0.0019, 0.5971], ["H", "2i", 0.4285, 0.6953, 0.7774], ["H", "2i", 0.4718, 0.5556, 0.4145], ["O", "2i", 0.0407, 0.4379, 0.8281], ["N", "2i", 0.2556, 0.6396, 0.9886], ["N", "2i", 0.457, 0.7524, 0.0338]], "relaxed_in": "r²SCAN+rVV10", "starting_structure": "a measured one from the Crystallography Open Database"}, "values": {"sites": {"C1": {"Vzz_1e21_V_per_m2": 3.06, "asymmetry": 0.11}, "C2": {"Vzz_1e21_V_per_m2": 2.99, "asymmetry": 0.12}, "C3": {"Vzz_1e21_V_per_m2": 3.0, "asymmetry": 0.11}, "C4": {"Vzz_1e21_V_per_m2": 2.96, "asymmetry": 0.12}, "C5": {"Vzz_1e21_V_per_m2": 3.79, "asymmetry": 0.62}, "C6": {"Vzz_1e21_V_per_m2": 2.78, "asymmetry": 0.25}, "C7": {"Vzz_1e21_V_per_m2": 2.68, "asymmetry": 0.37}, "C8": {"Vzz_1e21_V_per_m2": 0.7, "asymmetry": 0.26}, "C9": {"Vzz_1e21_V_per_m2": 0.93, "asymmetry": 0.27}, "C10": {"Vzz_1e21_V_per_m2": 2.27, "asymmetry": 0.42}, "H1": {"Vzz_1e21_V_per_m2": 2.85, "asymmetry": 0.06, "isotope": "2H", "quadrupole_coupling_size_MHz": 0.197, "highest_NQR_line_MHz": 0.151}, "H2": {"Vzz_1e21_V_per_m2": 2.84, "asymmetry": 0.07, "isotope": "2H", "quadrupole_coupling_size_MHz": 0.196, "highest_NQR_line_MHz": 0.151}, "H3": {"Vzz_1e21_V_per_m2": 2.57, "asymmetry": 0.26, "isotope": "2H", "quadrupole_coupling_size_MHz": 0.178, "highest_NQR_line_MHz": 0.145}, "H4": {"Vzz_1e21_V_per_m2": 2.93, "asymmetry": 0.06, "isotope": "2H", "quadrupole_coupling_size_MHz": 0.203, "highest_NQR_line_MHz": 0.155}, "H5": {"Vzz_1e21_V_per_m2": 2.9, "asymmetry": 0.06, "isotope": "2H", "quadrupole_coupling_size_MHz": 0.201, "highest_NQR_line_MHz": 0.154}, "H6": {"Vzz_1e21_V_per_m2": 2.82, "asymmetry": 0.04, "isotope": "2H", "quadrupole_coupling_size_MHz": 0.195, "highest_NQR_line_MHz": 0.148}, "H7": {"Vzz_1e21_V_per_m2": 2.62, "asymmetry": 0.1, "isotope": "2H", "quadrupole_coupling_size_MHz": 0.181, "highest_NQR_line_MHz": 0.14}, "H8": {"Vzz_1e21_V_per_m2": 2.82, "asymmetry": 0.04, "isotope": "2H", "quadrupole_coupling_size_MHz": 0.195, "highest_NQR_line_MHz": 0.148}, "H9": {"Vzz_1e21_V_per_m2": 2.66, "asymmetry": 0.03, "isotope": "2H", "quadrupole_coupling_size_MHz": 0.184, "highest_NQR_line_MHz": 0.139}, "H10": {"Vzz_1e21_V_per_m2": 2.89, "asymmetry": 0.07, "isotope": "2H", "quadrupole_coupling_size_MHz": 0.2, "highest_NQR_line_MHz": 0.153}, "H11": {"Vzz_1e21_V_per_m2": 2.73, "asymmetry": 0.03, "isotope": "2H", "quadrupole_coupling_size_MHz": 0.188, "highest_NQR_line_MHz": 0.143}, "H12": {"Vzz_1e21_V_per_m2": 2.83, "asymmetry": 0.03, "isotope": "2H", "quadrupole_coupling_size_MHz": 0.196, "highest_NQR_line_MHz": 0.148}, "O": {"Vzz_1e21_V_per_m2": -14.0, "asymmetry": 0.33, "isotope": "17O", "quadrupole_coupling_size_MHz": 8.68, "highest_NQR_line_MHz": 2.55}, "N1": {"Vzz_1e21_V_per_m2": -7.97, "asymmetry": 0.74, "Vzz_axis": "at 87° to the line to its nearest atom, an H", "isotope": "14N", "quadrupole_coupling_size_MHz": 3.94, "highest_NQR_line_MHz": 3.69}, "N2": {"Vzz_1e21_V_per_m2": -10.8, "asymmetry": 0.29, "Vzz_axis": "at 42° to its shortest bond (to C)", "isotope": "14N", "quadrupole_coupling_size_MHz": 5.35, "highest_NQR_line_MHz": 4.4}}}, "ground_state": {"method": "r²SCAN+rVV10", "program": "dft", "energy_above_hull_meV_per_atom": 183, "magnetic_order": "none"}, "notes_on_the_results": {"notes": ["By Löwdin's projections, N1's p orbital along the axis of Vzz holds 1.57 electrons, and the two across it 1.18 each on average; N2's p orbital along the axis of Vzz holds 1.58 electrons, and the two across it 1.09 each on average. These counts move charge from anions to cations, so they compare only between sites with like neighbours, and to about 0.03 electron. In our tests such counts followed large changes of a gradient, but not always those of about 10%.", "The remaining notes are on the crystal's structure and ground state.", "Its volume ends 11% smaller and its cell's b ends 9% shorter than in the measured structure from which it began. The calculation leaves out thermal and zero-point expansion."]}, "run_times": {"this_property": ["r²SCAN+rVV10 single point with electric field gradients (50 atoms, 96 k-points): 12 s on 16 vCPUs (AMD EPYC).", "r²SCAN+rVV10 single point (50 atoms, 96 k-points): 44 s on 16 vCPUs (Intel Xeon).", "Together these used 15 vCPU-minutes."]}}